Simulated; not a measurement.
{"formula": "BaV8O21", "space_group": "P-1", "property": "point defect", "of": {"defect": "La on Ba's site"}, "method": {"name": "r²SCAN supercell at one k-point, searched from several starting structures in PBEsol, relaxed in VASP, given its energies by single points in our DFT code, corrected for its size, and set against HSE06's band edges", "program": "VASP 6.6.1 for the supercells' structures, with our DFT code for their energies, our DFT code for the band edges and the permittivity, and pydefect 0.10.1 for the correction", "known_error": "Twenty donors' levels were 0.15 eV from measured ones on average, but the seven deeper than 0.1 eV were 0.4 off and the worst 1.4; formation energies were 0.5 eV off for Schottky and Frenkel pairs, nearly all in halides, and a like calculation of neutral oxygen vacancies was 0.8 eV off. All those tests but the oxygen vacancies' had VASP's energies for the supercells, and not our DFT code's. The cells weren't relaxed again in our DFT code, which would usually change the energies only slightly."}, "notes": ["Charges from +1 to −1 were calculated, in a supercell of 120 atoms whose images lie 9.2 Å apart. There, at one mean-value k-point, away from Γ, VASP relaxed eleven defect structures with PBEsol, and then, with r²SCAN, the best at each charge that the defect held. A relaxation stops, often at its first step in the second functional, once it is predicted to gain under 4 meV more in the first or 8 meV in the second, and that gain is counted. One that runs out of steps may have up to 50 meV left. The size correction (after Kumagai and Oba) uses a static permittivity of 13 to 31 by axis.", "But for a few atoms, the crystal's cell is nearly 2 copies of a smaller one. The smaller cell's bands and phonon branches are folded into this one's zone, so a gap may be direct, or a state or mode lie at Γ, only by that folding.", "The remaining notes are on the crystal's structure and ground state.", "The gap in r²SCAN is typically 20 to 30% too narrow, by our tests."], "caution": "Some of these results are doubtful; see the notes after them.", "values": {"host_band_gap_eV": 2.41, "stable_charges": [1, 0], "further_charges_may_be_stable": true, "transition_levels": [{"charges": "+1/0", "above_valence_band_eV": 2.37, "below_conduction_band_eV": 0.05, "kind": "shallow donor"}], "formation_energy_with_fermi_level_at_valence_band_top_eV": {"+1": -1.07, "0": 1.3}, "formation_energy_with_fermi_level_in_mid_gap_eV": 0.14, "growth_for_these_energies": {"favours_the_defect": "most", "chemical_potentials_from_elements_at_0_K_eV": {"La": -9.28, "Ba": -7.06}, "in_equilibrium_with": ["the phases into which the crystal would decompose, in its place", "solid BaV₂O₆ from the Materials Project", "solid BaV₃O₈ from the Materials Project", "solid LaVO₄ from the Materials Project"]}}, "structure": {"cell": {"a": 7.108, "b": 7.745, "c": 14.863, "alpha": 89.04, "beta": 89.86, "gamma": 76.87}, "sites": [["Ba", "2i", 0.2364, 0.053, 0.689], ["V", "2i", 0.0445, 0.8197, 0.9249], ["V", "2i", 0.083, 0.6637, 0.5214], ["V", "2i", 0.0712, 0.6195, 0.7293], ["V", "2i", 0.1568, 0.3772, 0.9275], ["V", "2i", 0.3426, 0.625, 0.0725], ["V", "2i", 0.4306, 0.3813, 0.269], ["V", "2i", 0.4117, 0.3397, 0.4762], ["V", "2i", 0.4553, 0.1803, 0.0753], ["O", "1a", 0, 0, 0], ["O", "1d", 0.5, 0, 0], ["O", "2i", 0.0249, 0.9098, 0.8264], ["O", "2i", 0.0319, 0.8154, 0.4455], ["O", "2i", 0.0639, 0.7698, 0.6242], ["O", "2i", 0.0959, 0.6111, 0.0335], ["O", "2i", 0.1071, 0.5716, 0.8587], ["O", "2i", 0.1423, 0.4236, 0.4667], ["O", "2i", 0.1325, 0.4251, 0.6878], ["O", "2i", 0.1727, 0.3335, 0.2611], ["O", "2i", 0.1913, 0.2344, 0.0492], ["O", "2i", 0.1931, 0.2236, 0.8555], ["O", "2i", 0.303, 0.7777, 0.1427], ["O", "2i", 0.3086, 0.765, 0.9514], ["O", "2i", 0.321, 0.6861, 0.7428], ["O", "2i", 0.3526, 0.5862, 0.523], ["O", "2i", 0.3907, 0.5706, 0.3123], ["O", "2i", 0.3927, 0.4274, 0.1408], ["O", "2i", 0.4026, 0.3872, 0.9652], ["O", "2i", 0.4324, 0.191, 0.5536], ["O", "2i", 0.4489, 0.2289, 0.3752], ["O", "2i", 0.4837, 0.0892, 0.1734]], "relaxed_in": "r²SCAN", "starting_structure": "a calculated one from the Materials Project"}, "ground_state": {"method": "r²SCAN", "program": "our DFT code", "energy_above_hull_meV_per_atom": 9, "magnetic_order": "none"}, "notes_on_the_results": {"notes": ["Aligned by the mean electrostatic potential, HSE06's valence-band top lies 0.59 eV below r²SCAN's, and its conduction-band bottom 0.46 eV above r²SCAN's, whose gap is 1.37 eV with the supercell's settings. Unless it is said below, a deep level stays put while those edges move, so its depth changes by that edge's shift.", "The formation energies and levels are from single points in our DFT code with r²SCAN, at the same k-point, on the structures that VASP relaxed: the perfect cell's and the defect's at a charge of +1. The elements' energies are our DFT code's too, as the chemical potentials are. The structures, the spins, the orbitals that decide which states count and the band masses are VASP's. So are r²SCAN's own gap and band edges above, and the energy by which the perfect crystal traps a carrier, which therefore compares only roughly with the energies here.", "The level (+1/0) is shallow: no deeper state of its electron was found by a search that began in PBEsol, and a hydrogen-like model with a calculated band mass of 1.5 free-electron masses binds it by roughly 0.046 eV.", "At a charge of +1, it has 9 O at 2.53 to 2.77 Å, where Ba had 9 O at 2.78 to 2.92 Å.", "These energies put the crystal 9 meV per atom above its competing phases of other formulas, which is within the functional's error, so it is taken as level with them, which narrows the chemical potentials' range or fixes them.", "Where La has a partly filled d or f shell, its levels are less sure, since r²SCAN misplaces such a shell. At a charge of −1 the extra electrons spread widely from each of the search's usual starting structures that settled in PBEsol, whose conduction band lies too low. So four distorted starting structures were relaxed again at a k-point where that band lies 0.27 eV higher. None gave a settled structure with those electrons localised in the gap. A DX centre isn't ruled out.", "O₂ is taken as no richer than at 1000 K and 1 bar, and all else is at 0 K. With the Fermi level less than 1.07 eV above the valence-band top its energy is below zero, so it would form until it had pushed the Fermi level back.", "By this method, one electron traps itself in the perfect crystal by perhaps 0.18 eV, which is more than a shallow level here binds it. So it may trap itself beside the defect too, and that level be deeper. Only the nearest neighbours are listed, so longer bonds may be left out. In such a compound of V, HSE06's gap may be too wide as well as too narrow, and the levels' depths err with it. The edges' error also passes into the formation energies of charged states, and of those with a shallow or localised carrier."]}, "run_times": {"this_property": ["Our DFT code, r²SCAN single point (60 atoms, 18 k-points): 47 s on 4 vCPUs (Intel Xeon 6975P-C).", "Our DFT code, HSE06 single point (60 atoms, 12 k-points): 5.7 min on 32 vCPUs (Intel Xeon).", "Our DFT code, r²SCAN single point with band energies (60 atoms, 24 k-points, bands at 4 k-points): 18 s on 16 vCPUs (AMD EPYC).", "Our DFT code, r²SCAN DFPT Γ-point phonons, permittivity and Born charges with their ground state (60 atoms, 32 k-points, further k-points of its own for the field's response): 32 min on 16 vCPUs (AMD EPYC).", "pydefect, finite-size charge corrections, 9 runs: 2 to 3 s each on 4 vCPUs, summing to 20 s.", "Our DFT code, r²SCAN single point, 2 runs (120 atoms, 1 k-point): 53 s and 3.5 min (charged cell) on 4 vCPUs (Intel Xeon).", "Its runs, timed or not, include those on the perfect crystal, and any on an element, but not those behind its hull of competing phases."]}}